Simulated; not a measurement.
{"material": "amorphous N₅₃Si₄₂O₅ at 2.909 g/cm³", "nominal_atomic_percent": {"N": 53.0, "O": 5.0, "Si": 42.0}, "how_its_cells_were_made": "Learned potentials (NEPs) cooled 6 melts of about 100 atoms (starting temperature 4700 to 5700 K) at 33 to 40 K/ps, at the stated density. Of several coolings of each, the amorphous one of lowest energy was annealed by the learned potential PET-MAD. The amorphous ones were 1 from NEP89 and 5 from the NEP fitted to PBEsol. VASP, in r²SCAN+rVV10 without spin, then relaxed each glass's atoms at 0 K. Springs hindered gas molecules from forming while it was hot. The density is an input. So fast a quench leaves far more dangling bonds than a real film has, and the composition may really crystallise or unmix.", "cells": 6, "density": {"method": "It's an input.", "g_per_cm3": 2.91}, "pressure": {"method": "The static pressure at that density, in r²SCAN+rVV10 by our DFT code.", "known_error": "It was within 1.5 GPa of VASP's in 19 films. It depends on the quench, and isn't a prediction of a deposited film's stress.", "gpa": -6.8}, "thermal_conductivity": {"method": "Calculated by the harmonic theory of Allen and Feldman, in r²SCAN+rVV10 without spin, by our plane-wave PAW DFT code. That relaxed each cell's atoms again at its volume, to 0.003 eV/Å, and found its force constants by perturbation theory, at 500 eV and the k-point (¼, ¼, ¼). They were interpolated to 4×4×4 wavevectors, with the long-ranged forces of the Born charges. Those forces are left out in cells 1 and 5, where the filled and empty levels at that k-point, which may be a defect's, lie within 0.5 eV, and the levels there are smeared by 0.05 eV. A mode's diffusivity sums its couplings to the others by the heat flux, and we gave that sum's delta function a Gaussian's standard deviation of 1.8 to 1.9 meV, which is four spacings of the lower half of the modes. The modes have Bose–Einstein statistics, and the structure is frozen at every temperature. Anharmonicity, the long free paths of sound waves, any electrons' heat and a film's interfaces are left out.", "known_error": "It failed its check, and can read far too low. For 17 films of silicon nitride, silicon and carbon at room temperature, it gave a median 0.7 of the measured value, and 0.4 to 1.0 for eight in ten. It told them apart no better than one constant does. Hydrogenated silicon came out at a third of the measured value, and a bulk diamond-like carbon at under a tenth. Three carbon films read 0.8 to 1.5 at room temperature, and 0.4 to 0.9 at 100 K.", "numerical_tests": "In tests on ten networks' cells, more k-points moved the value at 300 K by 1% or less, and the Born charges' forces by up to 3%. Twice the atoms raised silicon's by 11%. VASP's force constants, with our own sum, agreed within about 1% in one cell.", "cautions": ["Some of these results are doubtful; see the notes after them."], "at_300_k_w_per_m_k": 1.38, "its_standard_error_over_the_cells": 0.02, "by_cell_at_300_k_w_per_m_k": {"1": 1.3, "2": 1.45, "3": 1.33, "4": 1.4, "5": 1.38, "6": 1.4}, "thermal_diffusivity_at_300_k_mm2_per_s": 0.673, "by_temperature_w_per_m_k": {"100 K": 0.493, "150 K": 0.81, "200 K": 1.06, "250 K": 1.24, "300 K": 1.38, "400 K": 1.56, "500 K": 1.67, "600 K": 1.74}, "notes_on_the_results": {"cautions": ["In cell 6, halving or doubling the Gaussian changes the value at 300 K by 10%.", "In every cell, halving or doubling the Gaussian changes the value at 100 K by 15 to 24%."]}}, "minimum_thermal_conductivity": {"method": "Cahill and Pohl's formula, for comparison, with the speeds of sound from Voigt's averages of VASP's r²SCAN+rVV10 elastic constants. For those a learned potential proposed how the ions follow a strain.", "known_error": "For 17 films, the value at 300 K was a median 0.75 of the measured one, and 0.55 to 1.5 for eight in ten. It told them apart no better than one constant does.", "longitudinal_and_transverse_speeds_km_per_s": [9.72, 5.8], "at_300_k_w_per_m_k": 1.6, "at_high_temperature_w_per_m_k": 2.3}, "thermodynamics": {"method": "Our harmonic sums over the same r²SCAN+rVV10 modes of our DFT code, at constant volume.", "known_error": "They weren't checked against measurements. They leave out anharmonicity, expansion, the glass transition and the configurational entropy.", "heat_capacity_j_per_g_k": {"100 K": 0.16, "150 K": 0.316, "200 K": 0.464, "250 K": 0.595, "300 K": 0.705, "400 K": 0.867, "500 K": 0.972, "600 K": 1.04}, "vibrational_entropy_at_300_k_j_per_k_and_mole_of_atoms": 10.2, "zero_point_energy_mev_per_atom": 108.0}, "vibrations": {"method": "Our sums over the same harmonic r²SCAN+rVV10 modes and Allen–Feldman diffusivities of our DFT code, with the cells pooled. A participation ratio is 1 where all atoms share a mode's energy equally.", "known_error": "They weren't checked against measurements. In four cells of various glasses, VASP's wavenumbers agreed within about 5 cm⁻¹ (root mean square). So small a cell describes the lowest band poorly, and overstates a localised mode's participation ratio.", "columns": ["per cent of the modes", "their mean diffusivity in mm²/s", "per cent of the conductivity at 300 K", "their mean participation ratio at Γ", "per cent of the infrared intensity at Γ, by the Born charges of cells 2, 3, 4 and 6"], "by_wavenumber_per_cm": {"0 to 100": [0.8, 3.301, 6.9, 0.12, 0.2], "100 to 200": [6.4, 1.197, 19.1, 0.47, 0.4], "200 to 300": [11.5, 0.816, 21.9, 0.5, 0.9], "300 to 400": [14.1, 0.722, 21.3, 0.5, 2.6], "400 to 500": [12.7, 0.598, 13.9, 0.48, 7.2], "500 to 600": [9.3, 0.505, 7.1, 0.46, 6.1], "600 to 700": [9.6, 0.352, 4.2, 0.39, 10.4], "700 to 800": [9.9, 0.229, 2.3, 0.28, 22.7], "800 to 900": [9.7, 0.217, 1.6, 0.26, 24.5], "900 to 1000": [7.7, 0.217, 1.0, 0.2, 13.9], "1000 to 1100": [5.6, 0.223, 0.5, 0.16, 7.8], "1100 to 1200": [2.0, 0.121, 0.1, 0.05, 2.3], "1200 to 1300": [0.5, 0.035, 0.0, 0.02, 1.0], "1300 to 1400": [0.1, 0.025, 0.0, 0.02, 0.3]}}, "dielectric_response": {"method": "Perturbation theory in r²SCAN+rVV10 by our DFT code, on a shifted 2×2×2 mesh, with the ions' part from the harmonic modes at Γ. One soft mode can dominate that part in a cell, so these are medians over cells 2, 3, 4 and 6.", "known_error": "These weren't checked against measurements, and defect levels in a quenched cell's gap can inflate them. In 16 cells the electronic constant was a median 7% above that of a method in VASP, and the static one 11%.", "electronic_dielectric_constant": 4.01, "static_dielectric_constant": 8.42, "mean_born_charges_e": {"N": -2.43, "O": -2.02, "Si": 3.29}}, "run_times": ["r²SCAN+rVV10 relaxation, perturbation theory and Allen–Feldman sums in our DFT code, 2 runs (98 atoms): 610 to 628 s each on 16 vCPUs (AMD EPYC).", "r²SCAN+rVV10 relaxation, perturbation theory with a field and Allen–Feldman sums in our DFT code, 4 runs (98 to 102 atoms): 401 to 611 s each on 16 vCPUs (AMD EPYC)."]}